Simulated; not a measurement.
{"formula": "BaGd2ZnO5", "space_group": "Pnma", "property": "the electronic and static permittivities, Born charges and optical vibrations at Γ", "method": {"name": "the dielectric response, starting from the crystal as relaxed in RPBE", "program": "our DFT code", "run_in": "RPBE", "as_run": ["Our DFT code calculated the response to a field and the vibrations at Γ by perturbation theory in RPBE, for the relaxed crystal, in its magnetic order."], "by_quantity": ["birefringence: RPBE, of the electrons alone, at long wavelengths; in size", "refractive index: RPBE, of the electrons alone, at long wavelengths"], "in_general": "Perturbation theory gives the electronic permittivity and, except in most magnets, the Born charges. Where it can't take the ground state's functional, another stands in. Harmonic vibrations give the ions' part. Against measurements, r²SCAN's electronic permittivity was typically 5% off (HSE06's 2%), at worst 31% high or 66% low, and the top frequency 3%. Across 120 crystals, r²SCAN's static permittivity was typically 4% off below 20, and 21% above. Our DFT code gives the electrons' response and force constants. A repeat uses VASP. Our own scripts take slopes where runs give only forces or Berry phases, impose symmetry and sum rules, find the modes, and apply Gonze and Lee's formulas."}, "notes": ["Our DFT code calculated the response to a field and the vibrations at Γ by perturbation theory in RPBE, for the relaxed crystal, in its magnetic order."], "structure": {"cell": {"a": 12.677, "b": 5.862, "c": 7.309}, "sites": [["Ba", "4c", 0.1012, 0.25, 0.0767], ["Gd", "4c", 0.2082, 0.25, 0.6158], ["Gd", "4c", 0.4257, 0.25, 0.8975], ["Zn", "4c", 0.351, 0.25, 0.3072], ["O", "4c", 0.402, 0.25, 0.5684], ["O", "8d", 0.0666, 0.5032, 0.663], ["O", "8d", 0.2242, 0.0025, 0.3528]], "relaxed_in": "RPBE", "starting_structure": "a measured one from the Crystallography Open Database"}, "values": {"electronic_permittivity": 4.75, "static_permittivity": 31.7, "refractive_index": 2.18, "birefringence": 0.032, "lowest_optical_vibration_at_Γ_in_cm⁻¹": 35, "highest_vibration_at_Γ_without_the_longitudinal_shift_in_cm⁻¹": 541, "highest_vibration_at_Γ_with_the_longitudinal_shift_in_cm⁻¹": 543}, "notes_on_the_results": {"notes": ["Electronic permittivity ε∞, with the ions held: 4.82 along a, 4.77 along b and 4.68 along c, with a mean of 4.75. Well below the gap and above the vibrations, the mean gives a refractive index of 2.180, and the birefringence is 0.032.", "Born charges in e, as means over directions, with their range over an element's sites: Ba +2.83, Gd +3.84 to +3.96, Zn +2.15, O −2.59 to −2.53.", "Static permittivity, with the ions free and the cell held: 28.6 along a, 38.3 along b and 28.2 along c, with a mean of 31.7. Of the 26.9 that the ions add to the mean, 3.45 comes from the vibration at 59 cm⁻¹ (kinetic energy 66% O and 25% Ba), 3.13 from that at 168 cm⁻¹ (81% O and 16% Zn) and 2.44 from that at 73 cm⁻¹ (75% Ba and 12% Gd). The lowest vibration that adds 0.1 or more is at 54 cm⁻¹ (70% Ba and 25% Gd), and adds 0.79. The polar vibrations' mean frequency, weighted by what each adds and taken over inverse squares, is 101 cm⁻¹.", "Optical vibrations at Γ, without the longitudinal shift, run from 35 to 541 cm⁻¹, and number 105. The lowest one's kinetic energy is 51% Gd, 29% O and 13% Ba, and the highest one's 99% O. With the field that a long polar wave brings, the highest frequency in any direction is 543 cm⁻¹."]}, "run_times": {"this_calculation": ["Our DFT code, RPBE DFPT Γ-point phonons, permittivity and Born charges with their ground state (36 atoms, 36 k-points, 144-point k-mesh for the field's response in a reduced basis, spin-polarised): 36 min on 32 vCPUs (AMD EPYC)."]}}